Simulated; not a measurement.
{"formula": "SrCu2Sb2", "space_group": "P4/nmm", "property": "electric field gradients and quadrupole couplings", "method": {"name": "r²SCAN", "program": "dft", "known_error": "In our tests on 74 crystals, 83 quadrupole couplings of various elements lay typically 10% from the measured ones, and within 25% four times in five, though small ones can be far off."}, "notes": ["The gradients are for atoms at rest. Vzz is the tensor's principal value of largest size. A coupling is the size of eQVzz/h, for the isotope's tabulated quadrupole moment Q (Stone, IAEA, INDC(NDS)-0833, 2021). A site's number counts its element's sites in the structure's order.", "Spin–orbit coupling is left out, which can move the gradients at and beside Sb. In our tests it moved some heavy elements' by next to nothing, and Bi's in Bi₂Se₃ by over half."], "caution": "Some of these results are doubtful; see the notes after them.", "values": {"sites": {"Sr": {"Vzz_1e21_V_per_m2": 1.86, "asymmetry": 0.0, "isotope": "87Sr", "quadrupole_coupling_size_MHz": 13.7, "highest_NQR_line_MHz": 2.29}, "Cu1": {"Vzz_1e21_V_per_m2": -0.26, "asymmetry": 0.0, "Vzz_axis": "along c", "isotope": "63Cu", "quadrupole_coupling_size_MHz": 1.38, "highest_NQR_line_MHz": 0.69}, "Cu2": {"Vzz_1e21_V_per_m2": -2.66, "asymmetry": 0.0, "Vzz_axis": "along c (towards a neighbouring Sb)", "isotope": "63Cu", "quadrupole_coupling_size_MHz": 14.2, "highest_NQR_line_MHz": 7.08}, "Sb1": {"Vzz_1e21_V_per_m2": -26.8, "asymmetry": 0.0, "isotope": "121Sb", "quadrupole_coupling_size_MHz": 352, "highest_NQR_line_MHz": 106}, "Sb2": {"Vzz_1e21_V_per_m2": null}}}, "structure": {"origin_choice": 2, "cell": {"a": 4.557, "c": 10.798}, "sites": [["Sr", "2c", 0.25, 0.25, 0.2372], ["Cu", "2a", 0.75, 0.25, 0], ["Cu", "2c", 0.25, 0.25, 0.6328], ["Sb", "2b", 0.75, 0.25, 0.5], ["Sb", "2c", 0.25, 0.25, 0.8708]], "relaxed_in": "r²SCAN", "starting_structure": "a calculated one from the Materials Project"}, "ground_state": {"method": "r²SCAN", "program": "dft", "energy_above_hull_meV_per_atom": 0, "magnetic_order": "none"}, "notes_on_the_results": {"notes": ["In 10²¹ V/m², Vzz comes out as −0.05 (asymmetry 0.00) at Sb2. That isn't given as a value, since it changes much with the k-points.", "By Löwdin's projections, Cu1's d orbitals hold 9.79 electrons, and dxy + dx²−y² − (dxz + dyz)/2 − dz² is +0.01, with z along the axis of Vzz; Cu2's d orbitals hold 9.76 electrons, and dxy + dx²−y² − (dxz + dyz)/2 − dz² is −0.01, with z along the axis of Vzz. These counts move charge from anions to cations, so they compare only between sites with like neighbours, and to about 0.03 electron. A positive imbalance makes Vzz more positive, but uneven p orbitals, which aren't counted, often outweigh it.", "At Sr and Sb1, a coarser mesh of k-points may change the gradient by up to a quarter, or by 0.04 × 10²¹ V/m² where it is small.", "The remaining notes are on the crystal's structure and ground state.", "Learned potentials relaxed some other structures of this formula and put them higher, and DFT didn't calculate them, so one may still be lower."]}, "run_times": {"this_property": ["r²SCAN single point with electric field gradients (10 atoms, 1,690 k-points): 16 s on 16 vCPUs (AMD EPYC).", "r²SCAN single point with electric field gradients (10 atoms, 784 k-points): 35 s on 4 vCPUs (Intel Xeon).", "r²SCAN single point (10 atoms, 384 k-points): 39 s on 4 vCPUs (Intel Xeon).", "Together these used 9.2 vCPU-minutes."]}}